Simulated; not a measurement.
{"formula": "ScInSe2", "space_group": "R3m", "property": "point defect", "of": {"defect": "Sc vacancy"}, "method": {"name": "HSE06 supercell at one k-point, with the atoms held where r²SCAN+rVV10 left them after a search in PBEsol, and corrected for its size", "program": "VASP 6.6.1, with our DFT code for the band gap and the permittivities, our DFT code for the step to the valence-band top, and pydefect 0.10.1 for the correction", "known_error": "This sort of defect wasn't checked systematically, but donors' levels deeper than 0.1 eV were 0.3 eV from measured ones on average, and anion vacancies' 0.5 eV; those tests had no host whose gap r²SCAN closes. Any check of this hybrid's levels against measurement, here or in the notes, used r²SCAN's step from the supercell's highest filled level to the valence-band top. None was repeated with the hybrid's own step, which is used here. That step is calculated in our DFT code, and is taken to be the same in VASP."}, "notes": ["A shallow level's depth isn't the hybrid's own, since the model takes its mass and permittivity from the study in r²SCAN."], "caution": "Some of these results are doubtful; see the notes after them.", "structure": {"cell": {"a": 3.869, "c": 23.192}, "sites": [["Sc", "3a", 0, 0, 0], ["In", "3a", 0, 0, 0.168], ["Se", "3a", 0, 0, 0.3999], ["Se", "3a", 0, 0, 0.6007]], "relaxed_in": "r²SCAN+rVV10", "starting_structure": "a calculated one from the Alexandria database"}, "values": {"host_band_gap_eV": 0.4, "stable_charges": [0, -1, -2, -3], "transition_levels": [{"charges": "0/-1", "above_valence_band_eV": null, "below_conduction_band_eV": null}, {"charges": "-1/-2", "above_valence_band_eV": null, "below_conduction_band_eV": null}, {"charges": "-2/-3", "above_valence_band_eV": null, "below_conduction_band_eV": null}]}, "ground_state": {"method": "r²SCAN+rVV10", "program": "our DFT code", "energy_above_hull_meV_per_atom": 46, "magnetic_order": "none"}, "notes_on_the_results": {"notes": ["Charges from +1 to −3 were calculated, in a supercell of 48 atoms whose images lie 11.2 Å apart. There, at one mean-value k-point, away from Γ, VASP relaxed 21 defect structures with PBEsol, and then, with r²SCAN+rVV10, the best at each charge that the defect held. A relaxation stops, often at its first step in the second functional, once it is predicted to gain under 4 meV more in the first or 8 meV in the second, and that gain is counted. One that runs out of steps may have up to 50 meV left. The size correction (after Kumagai and Oba) uses a static permittivity of 31 to 83 by axis. That permittivity may not be converged.", "VASP then ran HSE06 on two of the defect's structures and on the perfect cell, with the atoms held. Those are the states that were stable in r²SCAN or might become so, and the hybrid hasn't tested any other charge. The valence-band top is the perfect cell's highest level, moved by HSE06's own step from its k-point to the true top, and the gap of 0.4 eV is HSE06's by our DFT code. The step from the perfect cell's highest filled level to the valence-band top is 0.84 eV, by two HSE06 runs in our DFT code on r²SCAN+rVV10's structures: the perfect supercell at its one k-point, and the crystal's own cell on a k-mesh. Having only one k-point shifts that level, usually downwards through the exact exchange, and counting the step from it cancels that error.", "A hybrid can put a charge's structures and spins in another order than r²SCAN+rVV10 does, and tends to favour bonds between anions. So any other one that r²SCAN+rVV10 had relaxed was to be repeated too, if by r²SCAN+rVV10's differences of energy it would come within 0.2 eV of being stable in HSE06, within 0.5 eV at a charge that HSE06 hadn't yet run, or within 0.8 eV where it has more such bonds than r²SCAN+rVV10's choice. None came so near.", "As the Fermi level rises through the gap, the defect's charge goes from 0 to −1, then −2, then −3. No positive state was found to be stable in the gap.", "At a charge of −3, its 6 nearest Se (at first 2.71 Å away) move about 0.1 Å outwards.", "In HSE06 some of the charge is in a band at a charge of −2, so that state is left out.", "At a charge of +1 at least one starting structure didn't settle, or rearranged the whole cell, and is left out. At a charge of −1 or above, the vacancy's holes can bond the anions around it in many ways. So further starting structures brought those anions together, or moved one towards the empty site. The most promising new structures, if any, were also relaxed in r²SCAN+rVV10, and count where it finds them clearly lower. A still lower one isn't ruled out.", "A state at a charge of −2 isn't counted, since some of the charge is in a band.", "With so narrow a gap in r²SCAN the bands are far from parabolic, so the band mass is rough, and so is a shallow level's depth.", "Separate calculations, on this crystal or similar ones, suggest that, at a charge of 0 or −1, the vacancy may have a lower structure than this search found, in which an atom of another element has left its own site for the empty one. So the values that this is estimated to change most aren't given, and others may be off by some tenths of an eV. The other values and notes are for the structures that were found, which may persist behind a barrier that wasn't calculated.", "The remaining notes are on the crystal's structure and ground state.", "Another structure of this formula, one built by analogy with a form of TlScSe₂, in space group R-3m, lies 10 meV per atom below the crystal.", "In r²SCAN+rVV10, a gap as narrow as this crystal's is often half the real one, or less."]}, "run_times": {"this_property": ["Our DFT code, r²SCAN single point, 3 runs (4 atoms): from 7 s (100 k-points) to 36 s (2,646 k-points) on 4 vCPUs (AMD EPYC), summing to 52 s.", "Our DFT code, r²SCAN single point with band energies, 3 runs (4 atoms, 256 k-points): from 11 s (bands at 19 k-points) to 20 s (bands at 151 k-points) on 4 vCPUs (AMD EPYC), summing to 43 s.", "Our DFT code, HSE06 single point with band energies (4 atoms, 196 k-points, bands at 2 k-points): 53 s on 16 vCPUs (AMD EPYC).", "Our DFT code, r²SCAN single point with band energies (4 atoms, 256 k-points, bands at 4 k-points): 7 s on 4 vCPUs (AMD EPYC).", "Our DFT code, r²SCAN DFPT Γ-point phonons, permittivity and Born charges with their ground state (4 atoms, 256 k-points, 500-point k-mesh for the density and further k-points of its own for the field's response): 35 s on 16 vCPUs (AMD EPYC).", "Our DFT code, r²SCAN DFPT Γ-point phonons with their ground state (4 atoms, 1,323 k-points): 27 s on 16 vCPUs (AMD EPYC).", "pydefect, finite-size charge corrections, 26 runs: 2 to 3 s each on 4 vCPUs, summing to 54 s.", "Our DFT code, HSE06 single point of the perfect supercell for the step to the valence-band top (48 atoms, 1 k-point): 28 s on 16 vCPUs (Intel Xeon).", "Our DFT code, HSE06 single point with band edges for the step to the valence-band top (4 atoms, 256 k-points): 21 s on 16 vCPUs (Intel Xeon).", "Its runs, timed or not, include those on the perfect crystal, and the semilocal search for the defect's structures."]}}